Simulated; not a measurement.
{"formula": "Rh6Sn3B2Bi2", "space_group": "P-62m", "property": "Mössbauer parameters", "of": {"nucleus": "119Sn"}, "method": {"name": "r²SCAN", "program": "dft", "known_error": "In our tests its isomer shifts missed 27 measured ones by 0.12 mm/s on average, and its splittings were typically a quarter off, and too large for tin(II)."}, "notes": ["The parameters are for atoms at rest. Velocities are for the γ ray of 23.87 keV. The splitting has the sign of eQVzz, for the excited level's tabulated quadrupole moment Q of −132 mb (Stone, IAEA, INDC(NDS)-0833, 2021).", "The isomer shift is against CaSnO₃ or SnO₂, from the density at the nucleus by a straight line that is fitted to the measured shifts of 27 sites. How well it ranks similar crystals hasn't been tested.", "Spin–orbit coupling is left out, which can move the gradients at and beside Sn and Bi. In our tests it moved some heavy elements' by next to nothing, and Bi's in Bi₂Se₃ by over half.", "Where the asymmetry is near 1, the signs and Vzz's axis say little."], "structure": {"cell": {"a": 6.695, "c": 5.643}, "sites": [["Rh", "6i", 0.2469, 0, 0.2507], ["Sn", "3f", 0.5985, 0, 0], ["B", "1a", 0, 0, 0], ["B", "1b", 0, 0, 0.5], ["Bi", "2d", "1/3", "2/3", 0.5]], "relaxed_in": "r²SCAN", "starting_structure": "a calculated one, made by putting other elements into a structure from the Materials Project or the Crystallography Open Database and relaxing it with the learned potential PET-OMat"}, "values": {"sites": {"Sn": {"isomer_shift_mm_per_s": 1.73, "quadrupole_splitting_mm_per_s": 1.42, "Vzz_1e21_V_per_m2": -15.1, "asymmetry": 0.94, "Vzz_axis": "at right angles to c (towards a neighbouring B)"}}}, "ground_state": {"method": "r²SCAN", "program": "dft", "energy_above_hull_meV_per_atom": 34, "magnetic_order": "none"}, "notes_on_the_results": {"notes": ["By Löwdin's projections, Sn's valence shell holds 1.39 s and 2.50 p electrons, of which the p orbital along the axis of Vzz holds 0.91 electrons, and the two across it 0.79 each on average. These counts move charge from anions to cations, so they compare only between sites with like neighbours, and to about 0.03 electron. In our tests an imbalance of under 0.2 electron followed the gradient poorly. In a few test crystals an s electron was worth about +3.6 mm/s of shift, and a p electron −0.4."]}, "run_times": {"this_property": ["r²SCAN single point with electric field gradients (13 atoms, 1,100 k-points): 15 s on 16 vCPUs (AMD EPYC).", "r²SCAN single point with electric field gradients (13 atoms, 576 k-points): 33 s on 4 vCPUs (AMD EPYC).", "r²SCAN single point (13 atoms, 576 k-points): 54 s on 4 vCPUs (AMD EPYC).", "Together these used 9.8 vCPU-minutes."]}}